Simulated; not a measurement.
{"formula": "Ni0.875Sn0.125O", "space_group": "Fm-3m", "property": "random alloy", "of": {"alloy": "Ni1-xSnxO", "x": 0.125}, "method": {"name": "r²SCAN+U (U = 2.4 eV on Ni) on a special quasirandom cell of 64 atoms, at 0 K and without the entropy of mixing; the gap is HSE06's without spin–orbit coupling, from that cell's highest filled level to its lowest empty one", "program": "The DFT code, and icet 4.0 for the arrangement", "known_error": "In our tests on 44 magnetic insulators of 3d metals, HSE06 missed the measured gap, mostly an edge of absorption, by 0.7 eV on average, and was usually too wide."}, "notes": ["The gap is that of one small arrangement, whose outermost levels may lie on a few atoms, so it can differ in a larger cell.", "The cell's spins were started in the antiferromagnetic order that was found for NiO. No other start was tried, so a lower state may exist, and a real alloy's spins may be disordered. The mixing energy is taken from each end member's own lowest state, which for SnO has no moments.", "HSE06 can hold up the moments of an open d shell, and open a false gap in a compound that is really a metal, or make a real gap far too wide.", "r²SCAN+U can choose the wrong magnetic order for an end member, or give one to a crystal that really has none.", "The cell holds only 4 Sn atoms, so it is a rough stand-in for a random alloy.", "The distances are means over each shared site's 6 nearest atoms.", "The formation energy is relative to Ni's fitted energy, grey Sn and O₂'s fitted energy."], "caution": "Some of these results are doubtful; see the notes after them.", "values": {"band_gap_eV": 1.29, "mixing_energy_meV_per_atom": 87.5, "interaction_parameter_eV_per_shared_site": 1.6, "formation_energy_eV_per_atom": -1.094, "net_spin_moment_μB_per_atom": 0.0, "mean_sizes_of_spin_moments_in_atomic_spheres_μB": {"Ni": 1.64}, "density_g_per_cm3": 6.82, "volume_Å3_per_atom": 10.0, "volume_above_vegards_law_percent": 1.1, "mean_nearest_neighbour_distances_Å": {"Ni–O": 2.13, "Sn–O": 2.36}}, "structure": {"cell": {"a": 4.309}, "sites": [[{"Ni": 0.875, "Sn": 0.125}, "4a", 0, 0, 0], ["O", "4b", 0.5, 0.5, 0.5]], "relaxed_in": "r²SCAN+U", "starting_structure": "one between the relaxed NiO and SnO, both begun in the structure of NiO, which is a measured one from the Crystallography Open Database"}, "ground_state": {"method": "r²SCAN+U", "program": "dft", "energy_above_hull_meV_per_atom": 201}, "notes_on_the_results": {"notes": ["By a learned potential, SnO would distort in this structure and gain 403 meV per atom. Its energy and volume leave that out, while the alloy's cell was free to distort, so the mixing energy may be too low, and the departure from Vegard's law may be the distortion's.", "Among measured and predicted phases the hull is of NiO (Fm-3m), SnO2 (P4_2/mnm) and Ni, and lies 114 meV per atom below the end members in this structure, from which the mixing energy is taken.", "The structure is the supercell's average, in NiO's symmetry, and the atoms lie up to 0.65 Å from its sites. A learned potential took the relaxation's first steps, and DFT finished it.", "The lowest calculated mixture of competing phases rests on the fitted energy of Ni, with which that metal's compounds are usually off by 0.1 eV for each of its atoms, and seldom by over 0.3. Alloys and other metal-rich compounds of Ni are left out in r²SCAN+U, and one of them might lower the mixture."]}, "run_times": {"this_property": ["r²SCAN+U single point, 10 runs: from 2 s (2 atoms, 8×8×8 k-mesh, light settings) to 7 s (4 atoms, 1,323 k-points, spin-polarised) on 4 vCPUs (Intel Xeon), summing to 35 s.", "r²SCAN+U relaxation, 2 runs (spin-polarised, 5 steps): 7 s (4 atoms, 256 k-points) and 10 s (2 atoms, 8×8×8 k-mesh) on 4 vCPUs (Intel Xeon).", "r²SCAN+U single point with band energies, 2 runs (4 atoms, 1,323 k-points, spin-polarised): 10 s (bands at 35 k-points) and 11 s (bands at 156 k-points) on 4 vCPUs (Intel Xeon).", "The learned potential PET-MAD, first guess at the structure, which DFT may not use (2 atoms): 14 s on 4 vCPUs (AMD EPYC).", "r²SCAN single point, 2 runs (2 atoms, 7×7×7 k-mesh, spin-polarised): 5 to 6 s each on 4 vCPUs (Intel Xeon).", "r²SCAN relaxation, 4 runs (2 atoms): from 5 s (8×8×8 k-mesh, 5 steps) to 6 s (11×11×11 k-mesh, 4 steps) on 4 vCPUs (Intel Xeon), summing to 22 s.", "r²SCAN single point with band energies, 6 runs (2 atoms, 11×11×11 k-mesh): from 4 s (bands at 23 k-points) to 9 s (bands at 628 k-points) on 4 vCPUs (Intel Xeon), summing to 34 s.", "The learned potential PET-OMat, relaxations of the shaken end members, with the choice of their supercell (64 atoms): 78 s on 4 vCPUs (AMD EPYC).", "icet and the learned potential PET-OMat, search for a special quasirandom structure, and its relaxation to start DFT from (64 atoms): 25 s on 4 vCPUs (AMD EPYC).", "r²SCAN+U relaxation (64 atoms, 72 k-points, spin-polarised, 6 steps): 12 min on 16 vCPUs (Intel Xeon).", "r²SCAN+U single point (64 atoms, 150 k-points, spin-polarised): 13 min on 16 vCPUs (Intel Xeon).", "r²SCAN+U single point with band energies, 3 runs (64 atoms, 150 k-points, spin-polarised): from 10 min (bands at 38 k-points) to 21 min (bands at 170 k-points) on 16 vCPUs (Intel Xeon), summing to 48 min.", "HSE06 single point with band energies (64 atoms, 8 k-points, bands at 1 k-point, spin-polarised): 4.7 min on 32 vCPUs (Intel Xeon).", "Together these used 22 vCPU-hours.", "Its runs, timed or not, include those on its pure end members."]}}